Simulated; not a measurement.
{"formula": "CrSi4O10", "space_group": "P-1", "property": "magnetic ground state among collinear orders", "method": {"name": "r²SCAN+U (U = 1 eV on Cr)", "program": "dft", "known_error": "On oxides and halides with a U in our tests, it told rightly whether a magnet has a net moment or is an antiferromagnet in 158 of 184, missed measured ordered moments by 0.3 μB on average, and gave an order to 10 of 11 that really have none. Its competing phases and elements may have used any of our builds. Put on one zero, their energies agreed within 0.13 meV per atom in nine of ten, but about one magnetic run in fifty ended in another state."}, "notes": ["The moments are spins alone, and a site's is that within a sphere whose radius is about 0.4 of its atom's shortest bond.", "A label such as O10 counts that element's sites, in the structure's order.", "In our tests on oxides, the gap in r²SCAN with a U missed measured ones by 0.5 eV on average, and was about as often too wide as too narrow."], "caution": "Some of these results are doubtful; see the notes after them.", "structure": {"cell": {"a": 7.128, "b": 8.086, "c": 9.506, "alpha": 109, "beta": 102.49, "gamma": 108.19}, "sites": [["Cr", "2i", 0.2195, 0.1769, 0.0865], ["Si", "2i", 0.0985, 0.8992, 0.2626], ["Si", "2i", 0.2709, 0.6012, 0.2513], ["Si", "2i", 0.3318, 0.1193, 0.7721], ["Si", "2i", 0.4737, 0.7993, 0.611], ["O", "2i", 0.1039, 0.1103, 0.6862], ["O", "2i", 0.0684, 0.9657, 0.1141], ["O", "2i", 0.1059, 0.6919, 0.2055], ["O", "2i", 0.1519, 0.3742, 0.1316], ["O", "2i", 0.3456, 0.9206, 0.6803], ["O", "2i", 0.3235, 0.6351, 0.4352], ["O", "2i", 0.3189, 0.0551, 0.4036], ["O", "2i", 0.3591, 0.1516, 0.9559], ["O", "2i", 0.5157, 0.3003, 0.7782], ["O", "2i", 0.5549, 0.7129, 0.7291]], "relaxed_in": "r²SCAN+U (U = 1 eV on Cr)", "starting_structure": "a calculated one from the Materials Project"}, "values": {"magnetic_order": "ferromagnetic", "kind_of_order_is_decided_in_this_method": false, "net_moment_μB_per_formula_unit": 2.0, "magnetisation_T": 0.1, "site_moments_μB": {"Cr": 1.57, "O10": 0.04}, "list_of_orders": [{"order": "parallel spins", "energy_meV_per_magnetic_atom": 0}, {"order": "spins opposed in none of the Cr–Cr pairs at 3.13 Å, none at 5.81 Å, none at 6.43 Å and all at 7.19 Å", "energy_meV_per_magnetic_atom": 0.0}, {"order": "spins opposed in none of the Cr–Cr pairs at 3.13 Å, all at 5.81 Å, none at 6.43 Å and all at 7.19 Å", "energy_meV_per_magnetic_atom": 0.1}, {"order": "spins opposed in none of the Cr–Cr pairs at 3.13 Å, all at 5.81 Å, all at 6.43 Å and all at 7.19 Å", "energy_meV_per_magnetic_atom": 0.1}, {"order": "spins opposed in all of the Cr–Cr pairs at 3.13 Å, none at 5.81 Å, none at 6.43 Å and none at 7.19 Å", "energy_meV_per_magnetic_atom": 7.5}]}, "ground_state": {"method": "r²SCAN+U", "program": "dft", "energy_above_hull_meV_per_atom": 95}, "notes_on_the_results": {"notes": ["By their coarse meshes of k-points, the list's energies can be several meV off.", "The crystal's relaxation moved far from the starting structure.", "The magnetic order is undecided, since the lowest states are too close to rank with confidence. One of them has opposed spins and no net moment, and the values are for another.", "This is the lowest state found from 18 collinear starts. The list's distances and energies, per Cr, are from rougher runs with fewer k-points, on the structure relaxed from parallel spins. With the full k-points, and relaxed only where that promised a gain, the best other state lies within 0.1 meV per Cr of it. The list leaves out further states, from +0.1 up.", "The electrons with a U may settle in several states, and this is the lowest that a search found in this cell."]}}